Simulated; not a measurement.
{"formula": "Y3Mg2Au3", "space_group": "P6_3/mcm", "property": "plasma frequency and Fermi velocity", "method": {"name": "r²SCAN", "program": "The DFT code and BoltzTraP2 26.3.1", "known_error": "In our tests on 28 metals, its plasma frequencies missed the measured ones by 13% in the median and were mostly too high, most of all in the magnets Fe and FeSn, at 1.7 and 2.6 times the measured."}, "notes": ["BoltzTraP2 interpolated the bands from 2093 irreducible k-points. The sums over the Fermi surface are at 300 K, without spin–orbit coupling. The plasma frequency is Drude's, unscreened. All electrons are taken to have one mean free path λ, which isn't calculated. Correlations that make electrons heavier are left out."], "values": {"plasma_frequency_eV": 2.66, "rms_fermi_velocity_1e5_m_per_s": 3.1, "resistivity_times_mean_free_path_1e-16_ohm_m2": 23.4, "lowest_plasma_frequency_eV": 2.6, "highest_plasma_frequency_eV": 2.78, "resistivity_times_mean_free_path_along_best_axis_1e-16_ohm_m2": 18.9, "resistivity_times_mean_free_path_along_worst_axis_1e-16_ohm_m2": 26.6}, "structure": {"cell": {"a": 8.6, "c": 5.789}, "sites": [["Y", "6g", 0.2727, 0, 0.25], ["Mg", "4d", "1/3", "2/3", 0], ["Au", "6g", 0.6132, 0, 0.25]], "relaxed_in": "r²SCAN", "starting_structure": "a calculated one from the Alexandria database"}, "ground_state": {"method": "r²SCAN", "program": "dft", "energy_above_hull_meV_per_atom": 27, "magnetic_order": "none"}, "notes_on_the_results": {"notes": ["The plasma frequency is 2.60 eV in the ab plane and 2.78 along c, with a root mean square of 2.66. On their own k-mesh, these sums have 0.65 states per eV and atom at the Fermi level.", "The resistivity times λ is 26.6 × 10⁻¹⁶ Ω m² in the ab plane and 18.9 along c, with a harmonic mean of 23.4."]}, "run_times": {"this_property": ["r²SCAN single point with band energies, 13 runs (16 atoms, 175 k-points): from 9 s (bands at 35 k-points) to 92 s (bands at 698 k-points) on 16 vCPUs, summing to 7.4 min.", "BoltzTraP2, band interpolation and Boltzmann transport, 6 runs (16 atoms, 9 bands): from 3 s (144 irreducible k-points) to 45 s (2,093 irreducible k-points) on 4 vCPUs (AMD EPYC), summing to 69 s.", "Together these used 2.0 vCPU-hours."]}}